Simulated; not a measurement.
{"series": "CH2* → CH* + H* on CoSi₂(111)", "what_changes": "the layer that covers the face", "about": "These values are gathered from the members' own records, and the series may have further members that aren't given here. A pair of members is compared in the methods that have both. The methods disagree on it if two put it in opposite orders, each by more than any stated margin, and it's otherwise too close to tell if one is within that margin. Signs are counted likewise. A percentage is null where the mean size is within the margin. Agreement between methods doesn't show that they're right.", "quantities": [{"quantity": "the top above the reactants, in eV", "methods_and_checks": ["Plane-wave PAW DFT. rev-vdW-DF2 made the structures and vibrations, from starts that learned potentials proposed, and r²SCAN+rVV10, optB88-vdW and RPBE are single points on those structures. optB88-vdW is close kin to rev-vdW-DF2, so their agreement shows little. RPBE has no dispersion, so it binds large fragments too weakly, to the slab and to each other. A star marks what is adsorbed. Energies are electronic, with no zero-point energy unless they say so. PET-MAD ran with D3 dispersion. A covered cell keeps its whole layer, and no barrier to getting through that is counted. Against 15 barriers of small molecules on Ru, Rh, Ir and NiAl, derived from measurements (three are those of functionals that match molecular beams, one of them RPBE), the mean absolute error was 0.41 eV (46% of the mean size) in rev-vdW-DF2, 0.50 (55%) in r²SCAN+rVV10, 0.35 (39%) in optB88-vdW and 0.16 (18%) in RPBE. On average rev-vdW-DF2 put the 7 from the gas 0.56 eV (77%) too low, the 5 splittings on the surface 0.29 eV (31%) too low and the 3 recombinations 0.28 eV (22%) too high. In rev-vdW-DF2, 29 differences between them of over 0.2 eV (0.87 on average) were 58% off, and 86% had the right sign. So rev-vdW-DF2 missed our pass mark (0.2 eV and 25%, with differences under 50% off and 85% right in sign). RPBE met it. Trends between faces are barely tested. No measured case had a halogen, a precursor or a large ligand, or was on Mo or a silicide. That check is of clean faces. Among spectators only two values were checked, water's binding among O on Ru and CO's barrier to burning among O on Rh (with 0.44 of a layer, against the measured 0.5), and the mean absolute error was 0.18 eV (20% of the mean size) in rev-vdW-DF2, 0.33 (37%) in r²SCAN+rVV10, 0.18 (21%) in optB88-vdW and 0.27 (30%) in RPBE. These are too few for a pass."], "members": [{"member": "none", "rev-vdW-DF2": 1.67, "r²SCAN+rVV10": 1.81, "optB88-vdW": 1.67, "RPBE": 1.68}, {"member": "Si*, 18 in the cell, or 16.1 a nm²", "rev-vdW-DF2": 1.7, "r²SCAN+rVV10": 1.8, "optB88-vdW": 1.72, "RPBE": 1.74}], "agreement": {"margin": 0.05, "all methods but RPBE": {"on_each_member's_sign": {"agree": 2, "disagree": 0}, "on_each_pair's_order": {"agree": 0, "disagree": 0, "too_close_to_tell": 1}}, "all methods": {"on_each_member's_sign": {"agree": 2, "disagree": 0}, "on_each_pair's_order": {"agree": 0, "disagree": 0, "too_close_to_tell": 1}}, "r²SCAN+rVV10 against rev-vdW-DF2": {"on_each_member's_sign": {"agree": 2, "disagree": 0}, "on_each_pair's_order": {"agree": 0, "disagree": 0, "too_close_to_tell": 1}, "mean_difference": 0.12, "mean_absolute_difference_as_percent_of_the_mean_size": 7.1, "mean_absolute_difference_in_changes_between_members_as_percent_of_their_mean_size": null}, "optB88-vdW against rev-vdW-DF2": {"on_each_member's_sign": {"agree": 2, "disagree": 0}, "on_each_pair's_order": {"agree": 0, "disagree": 0, "too_close_to_tell": 1}, "mean_difference": 0.01, "mean_absolute_difference_as_percent_of_the_mean_size": 0.6, "mean_absolute_difference_in_changes_between_members_as_percent_of_their_mean_size": null}, "RPBE against rev-vdW-DF2": {"on_each_member's_sign": {"agree": 2, "disagree": 0}, "on_each_pair's_order": {"agree": 0, "disagree": 0, "too_close_to_tell": 1}, "mean_difference": 0.025, "mean_absolute_difference_as_percent_of_the_mean_size": 1.5, "mean_absolute_difference_in_changes_between_members_as_percent_of_their_mean_size": null}}}]}